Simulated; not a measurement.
{"material": "amorphous As₄₀Ge₂₅Se₃₅", "nominal_atomic_percent": {"As": 40.0, "Ge": 25.0, "Se": 35.0}, "how_its_cells_were_made": "A learned potential (a NEP) cooled 6 melts of about 100 atoms (starting temperature 1200 K) at 0.7 K/ps, under 0.3 GPa, and another, PET-MAD, annealed them. VASP, in r²SCAN+rVV10 without spin, then relaxed each glass's atoms and volume at 0 K. The melts were cooled under a load, which was chosen to bring six trial glasses near their measured densities. So fast a quench leaves more disorder than a real glass has, and the composition may really crystallise or unmix.", "cell": "Number 2 of 6. One cell's values scatter about the glass's.", "atoms_in_the_cell": {"As": 40, "Ge": 25, "Se": 35}, "structure": {"method": "A learned potential's quench, last relaxed in r²SCAN+rVV10 by our DFT code.", "cubic_cell_side_angstrom": 13.941, "positions_angstrom": {"As": [[1.82, 11.33, 4.98], [3.64, 9.69, 4.7], [6.7, 2.96, 12.95], [12.57, 10.84, 1.66], [11.2, 8.68, 8.87], [12.45, 6.35, 11.72], [5.02, 8.87, 8.68], [10.45, 6.88, 5.2], [0.85, 10.83, 7.24], [12.92, 5.07, 6.62], [8.84, 13.59, 12.17], [13.17, 6.9, 3.05], [13.12, 9.28, 6.2], [10.78, 7.56, 2.91], [3.9, 4.32, 12.06], [13.67, 1.2, 0.79], [12.8, 3.2, 8.31], [7.74, 4.42, 4.39], [2.87, 2.08, 12.26], [5.25, 7.46, 2.81], [12.28, 4.59, 2.78], [13.23, 9.87, 12.14], [8.34, 4.79, 2.0], [9.45, 8.67, 10.66], [2.09, 8.76, 7.61], [0.57, 9.32, 4.15], [2.24, 5.83, 9.66], [1.96, 5.84, 12.16], [11.12, 4.46, 4.93], [12.67, 6.68, 9.24], [12.76, 10.33, 9.69], [13.88, 4.36, 12.21], [2.17, 7.79, 5.29], [9.58, 11.36, 12.84], [0.86, 7.87, 9.57], [4.86, 3.9, 0.35], [8.06, 6.86, 4.51], [6.04, 9.15, 1.06], [11.77, 11.78, 11.68], [11.77, 1.15, 7.05]], "Ge": [[10.57, 12.14, 1.03], [7.65, 7.9, 6.76], [4.89, 13.7, 5.46], [10.59, 0.33, 10.48], [0.31, 3.41, 3.63], [3.21, 2.01, 1.3], [11.3, 0.6, 1.34], [10.69, 3.8, 9.41], [13.52, 1.08, 4.01], [10.96, 10.01, 3.33], [3.62, 9.16, 0.51], [7.27, 12.59, 10.59], [8.12, 2.56, 0.98], [0.74, 3.84, 9.95], [5.08, 10.25, 6.63], [6.24, 5.82, 1.25], [6.48, 5.0, 7.94], [5.2, 1.06, 12.33], [13.35, 13.58, 12.76], [8.84, 6.4, 10.09], [5.35, 0.51, 2.03], [4.95, 2.76, 6.04], [1.51, 10.85, 12.8], [7.38, 9.6, 9.47], [12.12, 8.89, 0.22]], "Se": [[10.31, 2.36, 0.09], [3.17, 1.38, 5.29], [2.08, 1.88, 9.92], [2.12, 10.9, 1.17], [13.83, 7.29, 0.76], [5.32, 4.45, 4.37], [13.82, 0.25, 6.23], [7.75, 0.77, 2.43], [1.53, 12.94, 11.68], [2.24, 3.96, 2.4], [8.12, 11.72, 8.55], [9.14, 2.04, 9.52], [9.73, 5.48, 8.05], [9.07, 11.34, 2.73], [11.16, 0.97, 3.7], [10.38, 4.95, 11.57], [7.22, 10.08, 5.63], [5.14, 12.48, 3.46], [6.49, 7.4, 13.38], [5.24, 13.19, 13.86], [11.63, 13.24, 8.5], [10.06, 8.05, 13.71], [11.39, 10.84, 5.51], [1.04, 4.34, 5.71], [4.32, 12.38, 7.34], [6.61, 5.77, 10.29], [6.72, 1.17, 6.04], [3.09, 9.21, 12.12], [5.28, 7.11, 7.02], [5.64, 0.33, 10.12], [12.47, 1.47, 11.41], [6.31, 10.6, 11.44], [3.06, 7.2, 1.76], [0.76, 13.69, 2.44], [4.45, 3.65, 8.15]]}}, "density": {"method": "The volume that VASP's r²SCAN+rVV10 gave after the learned potential's quench.", "known_error": "It was about 4% under the measured density in 32 chalcogenide glasses and films.", "g_per_cm3": 4.64}, "thermal_conductivity": {"method": "Calculated by the harmonic theory of Allen and Feldman, in r²SCAN+rVV10 without spin, by our plane-wave PAW DFT code. That relaxed the cell's atoms again at its volume, to 0.003 eV/Å, and found its force constants by perturbation theory, at 300 eV and Γ. They were interpolated to 4×4×4 wavevectors, with the long-ranged forces of the Born charges. A mode's diffusivity sums its couplings to the others by the heat flux, and we gave that sum's delta function a Gaussian's standard deviation of 0.45 meV, which is four spacings of the lower half of the modes. The modes have Bose–Einstein statistics, and the structure is frozen at every temperature. Anharmonicity, the long free paths of sound waves, any electrons' heat and a film's interfaces are left out.", "known_error": "It usually reads low, and it failed its check on changes. For about 35 chalcogenide glasses and films at room temperature, it gave a median of about 0.75 of the measured value, and 0.6 to 1.15 for eight in ten. Most bulk selenides read about 0.7, as did Ge₂Sb₂Te₅, the best-measured film, while one laboratory's films and two Te-rich glasses mostly read high. It followed the changes among bulk Ge–Ga–Se glasses, but among like tellurides it did worse than assuming none. Other temperatures are unchecked, and many such glasses soften or crystallise below 600 K.", "at_300_k_w_per_m_k": 0.171, "along_x_y_and_z_at_300_k_w_per_m_k": [0.16, 0.191, 0.163], "by_temperature_w_per_m_k": {"100 K": 0.152, "150 K": 0.163, "200 K": 0.168, "250 K": 0.17, "300 K": 0.171, "400 K": 0.173, "500 K": 0.173, "600 K": 0.174}}, "dielectric_response": {"method": "Perturbation theory in r²SCAN+rVV10 by our DFT code, on one shifted k-point, with the ions' part from the harmonic modes at Γ. One soft mode can dominate that part in a cell.", "known_error": "These weren't checked against measurements, and defect levels in a quenched cell's gap can inflate them. In 99 chalcogenide cells the electronic constant was a median 6% above that of a method in VASP, and the static one 9%. In this cell, the program warned that the k-points may be too few for this response.", "electronic_dielectric_constant": 11.7, "static_dielectric_constant": 16.9, "mean_born_charges_e": {"As": 0.04, "Ge": 2.16, "Se": -1.59}}, "run_times": ["r²SCAN+rVV10 relaxation, perturbation theory with a field and Allen–Feldman sums in our DFT code (100 atoms): 1,008 s on 16 vCPUs (AMD EPYC)."]}